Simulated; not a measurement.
{"property": "adsorption energy", "adsorbate": "Mo(NMe2)4", "adsorbate_name": "tetrakis(dimethylamido)molybdenum", "adsorbate_formula": "C8H24MoN4", "surface": "bare Cu₂O(111)", "series": ["Adsorption of compounds of Mo on bare Cu₂O(111), changing the ligands", "Adsorption of the compounds M(NMe2)4 on bare Cu₂O(111), changing the central atom M", "Adsorption of Mo(NMe2)4 on bare oxides, changing the oxide"], "definition": "The energy of the slab with one adsorbate, less those of the relaxed clean slab and the free adsorbate, so that a negative one means binding. It has no zero-point, thermal or spin–orbit term.", "method": "Plane-wave PAW DFT, with a dipole correction and Gaussian smearing of 0.01 eV, extrapolated to none. r²SCAN+rVV10 relaxed the slabs at a cutoff of 570 eV with the Γ point. rev-vdW-DF2, RPBE-D3, HSE06-D3 and ωB97M-V are self-consistent single points on those structures, at 510 eV (570 for ωB97M-V). D3 is the dftd3 library's, with zero damping for RPBE and Becke–Johnson damping for HSE06. The free adsorbate is in a box, at Γ, relaxed from a conformer that the learned potential OrbMol chose. The DFT code's cutoffs are the middle of a smooth edge, and its single points have its search for lower electronic states. Its runs with the adsorbate are spin-polarised, with a free moment.", "slab": "The slab was cut from the bulk crystal, with 4 trilayers, of which the lowest 2 are held. Its back is bare and relaxed. Its cell has 32 O and 64 Cu, and one adsorbate on one side, which is 0.81 per nm².", "search": "The learned potential PET-MAD with D3 and another learned potential proposed poses from 240 starts and 48 further moves. DFT took a few steps in 10 trials, and went on to relax 3. The search was for the whole molecule, and didn't look for its reactions, whose products may lie much lower. Starts were put in contact, so a barrier may lie between the gas and a structure here.", "known_errors": "Against 25 measured energies of small molecules on bare MgO, TiO₂ and ZnO, r²SCAN+rVV10 passed our check. It missed them by 0.12 eV on average (20% of their mean), always binding too strongly, and changes between like cases by 0.08 eV (23%). The other methods' errors in the energies were 9% in rev-vdW-DF2, 17% in RPBE-D3, 24% in HSE06-D3 and 19% in ωB97M-V. None of those adsorbates had Mo, so this case counts as unchecked. In 76 adsorptions of molecules on silicon and, less often, its oxide and nitride, mostly weak ones, the mean differences from our values corrected to CCSD(T) were 8% (0.05 eV) for r²SCAN+rVV10, 10% for rev-vdW-DF2, 12% for ωB97M-V, 15% for RPBE-D3 and 17% for HSE06-D3. In 70 random cases, two searches that were at least as thorough as this one differed by over 0.05 eV in five (by up to 1.2 eV, or about 50%), and in a sixth only one of them found a minimum with the molecule whole. So a lower structure is missed in a few per cent or more. In 25 cases, 1.3 to 2 times the area moved the energy by 0.02 eV on average (1%), and 0.19 at most. In 27 cases on nine crystalline faces, a slab half as thick again moved it by 0.01 eV on average (1%) and 0.08 at most, but on rutile TiO₂(110) the thickness moved it by up to 0.3 eV (12%).", "notes": ["This is the stoichiometric face, whose singly bonded Cu have sunk sideways, 1.6 Å from their sites, and move easily. A face without them may be more stable, and wasn't tried.", "Relaxed again without the adsorbate, the slab ended 0.11 eV below its first form in r²SCAN+rVV10, and the energies count from that lower one. The search was then made again on the lowered slab, and its counts are of that second one."], "doubts": ["Some of these results are doubtful; see the notes after them."], "adsorption_energy_eV": {"r²SCAN+rVV10": -3.38, "rev-vdW-DF2": -2.56, "RPBE-D3": -3.53, "HSE06-D3": -3.41, "ωB97M-V": -3.41}, "agreement": "The 5 functionals agree on the sign. They span 0.97 eV, or 29% of r²SCAN+rVV10's value.", "in_r²SCAN+rVV10": {"geometry": {"about": "A bond here is a distance within 0.4 Å of the sum of two covalent radii, or 0.3 Å with H.", "binding": "2 of its N are each bonded to 1 Cu of the surface; its Mo is bonded to 1 O of the surface.", "bonds_to_the_surface": {"adsorbate N (which had bonds to 2 C and 1 Mo) to surface Cu (which had bonds to 1 O)": {"ang": [1.91, 1.92], "bond_index_ICOBI": [0.43, 0.42]}, "adsorbate Mo (which had bonds to 4 N) to surface O (which had bonds to 3 Cu)": {"ang": [2.12], "bond_index_ICOBI": [0.43]}}, "height_of_its_lowest_N_over_the_outermost_O_ang": 1.38, "its_most_changed_bonds_free_and_adsorbed_ang": {"Mo–N": [[1.94, 2.3], [1.94, 2.282], [1.94, 1.965], [1.94, 1.957]], "C–N": [[1.453, 1.48], [1.453, 1.476], [1.453, 1.475], [1.453, 1.475]]}, "largest_move_in_the_slab_but_for_H_ang": {"Cu": 1.15}, "shortest_distance_to_its_periodic_images_ang": 3.87}, "parts_of_the_energy_eV": {"straining_the_slab": 1.1, "straining_the_adsorbate": 3.06, "between_its_periodic_images_without_the_slab": 0.0, "joining_the_two_in_those_shapes": -7.54}, "rVV10's_term_within_the_whole_eV": -1.09, "bader_charges_e": {"net_on_the_adsorbate's_atoms": 0.16, "at_its_closest_bonds_before_and_after": {"adsorbate N (which had bonds to 2 C and 1 Mo)": [-1.13, -1.12], "surface Cu (which had bonds to 1 O)": [0.33, 0.53], "adsorbate Mo (which had bonds to 4 N)": [1.87, 1.93], "surface O (which had bonds to 3 Cu)": [-1.07, -1.16]}}, "dipole_of_the_free_adsorbate_debye": 0.0, "shift_of_the_vacuum_level_on_adsorption_eV": -1.14, "moments_muB": {"free_adsorbate": 0.0, "clean_slab": 0.0, "slab_with_the_adsorbate": 2.0, "of_which_on_the_adsorbate_by_hirshfeld": 1.86}, "other_relaxed_structures": [{"binding": "2 of its N are each bonded to 1 Cu of the surface; its Mo is bonded to 1 O of the surface.", "closest_bonds": ["adsorbate N (which had bonds to 2 C and 1 Mo) to surface Cu (which had bonds to 1 O), 1.92 Å", "adsorbate N (which had bonds to 2 C and 1 Mo) to surface Cu (which had bonds to 1 O), 1.92 Å"], "energy_from_the_same_zero_eV": -3.27}], "structure": {"about": "In Å, from the slab's nearest atom, with z along the outward normal.", "cell_ang": [[11.965, 0.0, 0.0], [-5.982, 10.362, 0.0], [0.0, 0.0, 33.0]], "adsorbate": ["Mo -1.13 2.31 2.15", "C 1.40 0.41 2.38", "N 0.01 0.33 1.88", "C -0.58 -0.86 2.52", "H 1.94 -0.53 2.19", "H 1.40 0.60 3.46", "H 1.95 1.21 1.89", "H -1.63 -0.97 2.27", "H -0.47 -0.82 3.61", "H -0.05 -1.77 2.19", "C -3.58 4.30 2.69", "N -2.32 4.25 1.93", "C -1.53 5.42 2.37", "H -4.30 3.58 2.33", "H -4.04 5.29 2.59", "H -3.39 4.13 3.76", "H -2.03 6.36 2.10", "H -1.41 5.42 3.46", "H -0.53 5.42 1.92", "C 1.51 3.54 3.05", "N 0.15 3.17 3.36", "C -0.21 3.53 4.71", "H 2.24 2.99 3.67", "H 1.75 3.35 2.00", "H 1.66 4.61 3.24", "H 0.32 2.90 5.44", "H -1.28 3.41 4.88", "H 0.06 4.57 4.93", "C -3.82 1.08 2.80", "N -2.47 1.37 3.24", "C -2.23 0.80 4.55", "H -4.02 1.52 1.82", "H -4.57 1.47 3.50", "H -3.97 -0.01 2.71", "H -1.19 0.91 4.84", "H -2.50 -0.26 4.59", "H -2.85 1.32 5.30"], "nearest_atoms_of_the_slab": ["Cu 0.00 0.00 0.00", "Cu -2.69 4.50 0.06", "O -0.10 2.86 0.38", "O -5.89 3.48 0.52", "Cu -4.64 2.46 -0.32", "O -2.95 -2.17 0.62", "Cu -0.01 4.55 -0.33", "Cu 1.48 2.25 -0.35", "O -3.25 1.25 -0.58", "O 3.36 -1.87 0.46", "Cu -1.28 7.48 -0.17", "Cu -1.60 2.12 -0.50", "O 0.14 6.37 -0.56", "O 3.19 1.61 -0.56", "Cu 3.34 -0.22 -0.26", "Cu -1.44 -2.83 -0.11", "Cu -3.18 -0.56 -0.18", "Cu 1.85 -2.61 -0.19", "O 0.24 -3.43 -0.54", "Cu -5.84 5.16 -0.07", "Cu 1.64 7.30 -0.06", "Cu 4.61 2.71 -0.19", "Cu 3.76 5.22 -0.48", "O 0.00 -0.32 -1.84", "Cu -5.67 -1.06 -0.51", "O -2.99 4.94 -1.74"]}}, "orbital_levels_from_the_vacuum_eV": {"about": "A thin slab's edges differ from a thick crystal's, and may be those of either face. An empty level within 1.2 eV of the vacuum is left out.", "r²SCAN+rVV10": {"free_adsorbate": {"highest_filled": -2.67}, "clean_slab_on_the_mesh": {"highest_filled": -5.04, "lowest_empty": -4.18}, "with_the_adsorbate_on_the_mesh": {"highest_filled": -3.52, "lowest_empty": -2.95, "shares_of_those_on_the_adsorbate": [0.9, 0.01]}}, "HSE06": {"free_adsorbate": {"highest_filled": -3.61}, "clean_slab_on_the_mesh": {"highest_filled": -5.63, "lowest_empty": -3.61}, "with_the_adsorbate_on_the_mesh": {"highest_filled": -4.25, "lowest_empty": -2.5, "shares_of_those_on_the_adsorbate": [0.92, 0.01]}}}, "notes_on_the_results": {"doubts": ["It counts as whole, but has 1 Mo–N bond stretched by over 18%, and so has gone part of the way to a reaction."]}, "runs_below": "They are those on the slab with its adsorbate, and any that ran out of memory. The references' had like inputs, and are left out with their warnings. The first steps were stopped after six on purpose, which the DFT code can call a failure.", "run_times": ["run in the DFT code that needed more memory, 9 runs: 71 to 2,407 s each on 8 vCPUs (AMD EPYC, Intel Xeon).", "relaxations with a learned potential, and not DFT, 2 runs (133 atoms): 53 to 58 s each on one shared H100.", "search for poses with the learned potential PET-MAD-S 1.6.0 and D3, 2 runs (133 atoms): 1,994 to 2,239 s each on 16 vCPUs (AMD EPYC).", "r²SCAN+rVV10 first steps from several poses in the DFT code, 6 runs (133 atoms): 268 to 938 s each on 8 vCPUs (AMD EPYC, Intel Xeon).", "r²SCAN+rVV10 relaxation, 5 runs (133 atoms): 295 to 755 s each on 8 vCPUs (AMD EPYC, Intel Xeon).", "r²SCAN+rVV10 single point, 5 runs (133 atoms): 515 to 2,002 s each on 16 vCPUs (AMD EPYC, Intel Xeon).", "r²SCAN+rVV10 relaxation, 2 runs (133 atoms): 224 to 386 s each on 16 vCPUs (AMD EPYC, Intel Xeon).", "r²SCAN+rVV10 single point, 2 runs (133 atoms): 504 to 700 s each on 8 vCPUs (AMD EPYC).", "rev-vdW-DF2 and RPBE single points (133 atoms): 1,340 s on 8 vCPUs (Intel Xeon).", "HSE06 single point (133 atoms): 3,780 s on 16 vCPUs (Intel Xeon).", "run in the DFT code that needed more memory: 1,824 s on 16 vCPUs (Intel Xeon).", "ωB97M-V single point (133 atoms): 6,549 s on 32 vCPUs (Intel Xeon)."]}